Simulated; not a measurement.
{"formula": "YFeO3", "space_group": "Pnma", "property": "the electronic and static permittivities, Born charges and optical vibrations at Γ", "method": {"name": "the dielectric response, starting from the crystal as relaxed in r²SCAN+D3", "program": "our DFT code", "run_in": "PBEsol+U", "as_run": ["Perturbation theory here doesn't take r²SCAN+D3 with spin, so the crystal was relaxed again in PBEsol+U, with a U of 3.5 eV on Fe. Its cell is then 0.2% larger, and its gap on the k-mesh is 2.04 eV."], "in_general": "Perturbation theory gives the electronic permittivity and Born charges, without dispersion corrections. Where it can't take the ground state's functional, the crystal is relaxed in another. Harmonic vibrations give the ions' part. Against measurements, r²SCAN's electronic permittivity was typically 5% off (HSE06's 2%), at worst 31% high or 66% low, and the top frequency 3%. Across 120 crystals, r²SCAN's static permittivity was typically 4% off below 20, and 21% above. Our DFT code gives the electrons' response and force constants. A repeat uses VASP. Our own scripts take slopes where VASP gives only forces or Berry phases, impose symmetry and sum rules, find the modes, and apply Gonze and Lee's formulas.", "caveats": ["In our tests on other crystals, without a U, PBEsol's electronic permittivity was typically 10% above measurement, and more at narrow gaps."]}, "notes": ["Our DFT code calculated the response to a field and the vibrations at Γ by perturbation theory in PBEsol+U, for the relaxed crystal, in its magnetic order."], "structure": {"cell": {"a": 5.59, "b": 7.577, "c": 5.254}, "sites": [["Y", "4c", 0.0704, 0.25, 0.4809], ["Fe", "4a", 0, 0, 0], ["O", "4c", 0.4609, 0.25, 0.6112], ["O", "8d", 0.1953, 0.5571, 0.6923]], "relaxed_in": "r²SCAN+D3", "starting_structure": "a measured one from the Crystallography Open Database"}, "values": {"electronic_permittivity": 6.41, "static_permittivity": 27.5, "refractive_index": 2.532, "birefringence": 0.08, "lowest_optical_vibration_at_Γ_in_cm⁻¹": 91, "highest_vibration_at_Γ_without_the_longitudinal_shift_in_cm⁻¹": 622, "highest_vibration_at_Γ_with_the_longitudinal_shift_in_cm⁻¹": 627}, "notes_on_the_results": {"notes": ["Perturbation theory here doesn't take r²SCAN+D3 with spin, so the crystal was relaxed again in PBEsol+U, with a U of 3.5 eV on Fe. Its cell is then 0.2% larger, and its gap on the k-mesh is 2.04 eV. In our tests on other crystals, without a U, PBEsol's electronic permittivity was typically 10% above measurement, and more at narrow gaps.", "Electronic permittivity ε∞, with the ions held: 6.65 along a, 6.24 along b and 6.35 along c, with a mean of 6.41. Well below the gap and above the vibrations, the mean gives a refractive index of 2.532, and the birefringence is 0.080.", "Born charges in e, as means over directions: Y +3.85, Fe +4.07, O1 −2.65 (principal values −3.27, −2.77 and −1.92), O2 −2.63 (principal values −3.44, −2.34 and −2.12).", "Static permittivity, with the ions free and the cell held: 25.9 along a, 29.1 along b and 27.6 along c, with a mean of 27.5. Of the 21.1 that the ions add to the mean, 3.09 comes from the vibration at 310 cm⁻¹ (kinetic energy 53% Fe and 45% O), 2.85 from that at 246 cm⁻¹ (66% Fe and 31% O) and 2.37 from that at 234 cm⁻¹ (55% O, 35% Fe and 10% Y). The lowest vibration that adds 0.1 or more is at 135 cm⁻¹ (63% Y and 32% Fe), and adds 0.10. The polar vibrations' mean frequency, weighted by what each adds and taken over inverse squares, is 231 cm⁻¹.", "Optical vibrations at Γ, without the longitudinal shift, run from 91 to 622 cm⁻¹, and number 57. The lowest one's kinetic energy is 59% Y, 24% O and 17% Fe, and the highest one's 100% O. With the field that a long polar wave brings, the highest frequency in any direction is 627 cm⁻¹, and that vibration's kinetic energy is 79% O and 13% Fe."]}, "run_times": {"this_calculation": ["Our DFT code, PBEsol+U single point (20 atoms, 54 k-points, spin-polarised): 12 s on 4 vCPUs (AMD EPYC).", "Our DFT code, PBEsol+U single point (20 atoms, 180 k-points, spin-polarised): 25 s on 16 vCPUs (Intel Xeon).", "Our DFT code, PBEsol+U relaxation (20 atoms, 54 k-points, spin-polarised, 6 steps): 30 s on 16 vCPUs (AMD EPYC).", "Our DFT code, PBEsol+U single point with band energies, 2 runs (20 atoms, 180 k-points, spin-polarised): 19 s (bands at 102 k-points) and 28 s (bands at 5 k-points) on 16 vCPUs.", "Our DFT code, PBEsol+U DFPT Γ-point phonons, permittivity and Born charges with their ground state (20 atoms, 72 k-points, 288-point k-mesh for the field's response in a reduced basis, spin-polarised): 39 min on 16 vCPUs (Intel Xeon).", "Together these used 11 vCPU-hours."]}}